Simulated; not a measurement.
{"formula": "Ba3V2O8", "space_group": "R-3m", "property": "thermal expansion", "method": {"name": "the quasi-harmonic approximation to first order (Grüneisen's relation), by finite displacements in r²SCAN", "program": "The DFT code for the forces and stresses, with our own scripts for the phonons and their sums", "known_error": "In our test of r²SCAN on 31 insulators without moments, mostly simple and all bonded in three dimensions, the mean coefficient near 300 K was typically 9% from the measured one, and nine in ten were within 20%, while the seven whose axes were compared, all uniaxial, were typically 1 × 10⁻⁶/K off along an axis and 4 at worst, which a crystal that expands more may exceed."}, "notes": ["The phonons are frozen waves at one special wavevector, in a supercell of 26 atoms, with the crystal pulled and pushed by up to 0.8%.", "The modes and the stiffness are kept as at 0 K, so above 300 K a real crystal's coefficient usually rises further than these do.", "The full quasi-harmonic approximation, which lets the crystal soften as it swells, tends to overshoot in insulators. Here the full approximation takes each frequency as a straight line in the strain. In our test on seven cubic crystals, a fifth to a third of its rise over the first-order value came from that simplification.", "In our test, a finer set of wavevectors typically moved the Grüneisen parameter of a group of modes by under 0.1, but by up to 0.4, and its mean frequency by up to 6%.", "The listed modes are at the volume of 0 K, and their Grüneisen parameters are for pressure from all sides. A single mode's is less sure than a group's, above all at a low frequency.", "Left out are defects, melting and other changes of phase, and any anharmonicity beyond the modes' shift with strain.", "A mean coefficient is over the directions, and at one temperature unless a range is named. The bulk moduli are Reuss's bound. Those at 0 and 300 K are the static lattice's at those temperatures' volumes, so they have only the softening that comes from swelling. The modes are grouped by frequency, and their Grüneisen parameters are weighted by heat capacity. Those, the thermal pressures and any compliances are at the volume of 0 K with zero-point motion, and the mean coefficient is the thermal pressure over three times the modulus there.", "Wavevectors q are in the reciprocal axes of the conventional cell.", "The remaining notes are on the crystal's structure and ground state.", "In our tests on thirteen oxides of pentavalent V, the gap in r²SCAN was from 13% narrower than the measured one to 30% wider, and more often wider."], "caution": "Some of these results are doubtful; see the notes after them.", "structure": {"cell": {"a": 5.79, "c": 21.344}, "sites": [["Ba", "3a", 0, 0, 0], ["Ba", "6c", 0, 0, 0.2051], ["V", "6c", 0, 0, 0.4072], ["O", "6c", 0, 0, 0.3276], ["O", "18h", 0.161, 0.839, 0.5657]], "relaxed_in": "r²SCAN", "starting_structure": "a measured one from the Crystallography Open Database"}, "values": {"mean_linear_expansion_at_300_K_1e-6_per_K": 15.4, "expansion_by_axis_at_300_K_1e-6_per_K": {"a": 22, "b": 22, "c": 2.1}, "thermal_pressure_by_axis_at_300_K_MPa_per_K": {"a": 3.7, "b": 3.7, "c": 2.7}, "compliances_at_0_K_per_TPa": {"S11 + S12": 8.01, "S13": -2.72, "S33": 8.06}, "mean_linear_expansion_by_temperature_1e-6_per_K": {"100 K": 11.7, "200 K": 14.4, "300 K": 15.4, "400 K": 15.9, "500 K": 16.2, "700 K": 16.5, "1000 K": null, "1300 K": null}, "mean_linear_expansion_from_300_to_1000_K_1e-6_per_K": null, "fully_quasi_harmonic_expansion_at_300_K_1e-6_per_K": 17.5, "mean_gruneisen_parameter_at_300_K": 1.72, "mean_frequency_by_third_of_the_modes_cm-1": {"lowest": 94, "middle": 236, "highest": 661}, "gruneisen_parameter_by_third_of_the_modes": {"lowest": 2.6, "middle": 1.4, "highest": 0.4}, "part_of_mean_expansion_by_third_of_the_modes_1e-6_per_K": {"lowest": 9.8, "middle": 4.8, "highest": 0.7}, "thermal_pressure_at_300_K_MPa_per_K": 3.5, "zero_point_swelling_percent_of_volume": 0.64, "volume_at_300_K_Å3_per_atom": 16.16, "density_at_300_K_g_per_cm3": 5.07, "static_bulk_modulus_GPa": 78, "bulk_modulus_at_0_K_GPa": 76, "bulk_modulus_at_300_K_GPa": 72, "heat_capacity_at_constant_pressure_at_300_K_J_per_K_mol_atoms": 20.0, "specific_heat_at_300_K_J_per_g_K": 0.406, "calculated_wavevectors": [{"at": "q = (1/2, 0, 1/2)", "modes_as_cm-1_and_gruneisen_parameter": [[38, 6.0], [55, 2.5], [67, 4.1], [70, 1.5], [76, 3.1], [83, 0.7], [97, 2.8], [107, 3.0], [110, 1.4], [111, 3.3], [119, 3.0], [136, 1.7], [148, 1.3], [149, 2.0], [156, 2.2], [161, 2.2], [173, 2.23], [173, 2.05], [189, 1.82], [200, 1.65], [203, 1.79], [314, 0.42], [322, 0.45], [337, 0.3], [343, 0.27], [355, 0.43], [370, 0.24], [371, 0.15], [386, 0.39], [395, 0.54], [404, 0.34], [788, 0.58], [798, 0.56], [814, 0.49], [816, 0.55], [839, 0.54], [853, 0.4], [860, 0.33], [894, 0.48]]}]}, "measured": ["Measured: density 5.2 g/cm³ (Sr3(PO4)2 type, single crystal, X-ray density, X-ray diffraction).", "Measured: density 5.14 g/cm³ (hexagonal, 298 K).", "Measured: density 5.14 g/cm³.", "Measured: volume 15.88 Å³/atom (diffraction).", "Measured: volume 15.70 Å³/atom (diffraction).", "Measured: volume 15.79 Å³/atom (diffraction)."], "ground_state": {"method": "r²SCAN", "program": "dft", "energy_above_hull_meV_per_atom": 0, "magnetic_order": "none"}, "notes_on_the_results": {"notes": ["The wavevectors were chosen by the learned potentials PET-OMAD and PET-MAD, which give 16.2 and 15.0 × 10⁻⁶/K for the mean coefficient, on structures that the potentials relaxed and DFT didn't. To judge by them, this set may miss the mean coefficient by 0.1 × 10⁻⁶/K, and an axis by 2.8.", "By 1000 K its length along an axis has changed by over 1.7%, beyond which this first-order theory isn't trusted. At face value, and if the crystal stays solid, its mean coefficients in 10⁻⁶/K are 16.6 at 1000 K, 16.7 at 1300 K and an average of 16.3 from 300 to 1000 K, none of which is counted as a result.", "No mode at these wavevectors has a negative Grüneisen parameter.", "In DFT the crystal has no imaginary mode at the wavevectors that were calculated for these numbers, near the volume that zero-point motion gives it. It is stable throughout the zone in the learned potentials PET-OMAD, PET-MAD and PET-OMat, on structures that the potentials relaxed and DFT didn't.", "A separate calculation of its harmonic spectrum, by frozen waves, found no imaginary mode at its own wavevectors."]}, "run_times": {"this_property": ["The learned potential PET-OMAD, relaxation, and quasi-harmonic phonons in supercells (13-atom unit cell): 79 s on 4 vCPUs (AMD EPYC).", "The learned potential PET-MAD, relaxation, and quasi-harmonic phonons in supercells (13-atom unit cell): 1.9 min on 4 vCPUs (AMD EPYC).", "The learned potential PET-OMat, relaxation, and quasi-harmonic phonons in supercells (13-atom unit cell): 1.7 min on 4 vCPUs (Intel Xeon).", "r²SCAN single point, 72 runs: from 5 s (13 atoms, 128 k-points) to 30 s (26 atoms, 24 k-points) on 4 vCPUs (AMD EPYC), summing to 21 min.", "Together these used 1.7 vCPU-hours."]}}